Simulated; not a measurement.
{"formula": "Ba2ZnP2", "space_group": "Cmc2_1", "property": "orbital make-up of the electronic states", "method": {"name": "r²SCAN+rVV10, with Löwdin's projections of the states", "program": "our DFT code", "known_error": "In our tests on 61 crystals, our DFT code and VASP agreed within 0.05 eV on a centre and 1 point on a share nine times in ten, but another choice of orbitals often changes a share by 10 to 60% of itself, and typically moves a centre by 0.1 eV, or by 0.3 for an early metal's d and 0.7 for a metal's p."}, "notes": ["Our DFT code projects the states on free atoms' orbitals, made orthogonal by Löwdin's method, and our own script averages over energy, so counts and shares are approximate.", "A shell's centre is the mean energy of the middle 80% of its filled states, over all its element's atoms, and its marks are the means around their 10% and 90% points. Its count includes its share of the bonds, so a formally empty shell has one too.", "In our tests against measurement (in arXiv:1505.05245 and arXiv:2007.11150), r²SCAN put the d states of Zn and Cd 1.6 to 3.2 eV too high.", "Energies are from the valence-band top, and states are counted down to −17 eV. A shell may have gaps between its marks, so its centre is a mean and needn't be a level. Weight in a distant band can pull a mark far out, and the centre too.", "The shares of the highest filled and the lowest empty state are means over any states that are degenerate with them. Those within 0.3 eV can differ, since a flatter band nearby can outweigh that state.", "The rest of the states lies in shells that aren't named, such as most elements' outer s, or in no orbital, as between the atoms. Most metals' empty p shells aren't projected on, so their neighbours' counts and shares take in part of that weight.", "The empty d shell of Ba is projected on for the shares, and not for the counts.", "The d shell of Ba is wide enough to take in part of the neighbours' states, so its weight in the filled states can be too high.", "These states are calculated without spin–orbit coupling, which would split Ba 5p."], "caution": "The crystal's structure or ground state is in some doubt; see the notes after the results.", "structure": {"cell": {"a": 4.266, "b": 17.926, "c": 7.732}, "sites": [["Ba", "4a", 0, 0.0306, 0], ["Ba", "4a", 0, 0.2094, 0.3133], ["Zn", "4a", 0, 0.3827, 0.0971], ["P", "4a", 0, 0.1599, 0.7154], ["P", "4a", 0, 0.4253, 0.8046]], "relaxed_in": "r²SCAN+rVV10", "starting_structure": "a calculated one from the Open Quantum Materials Database"}, "values": {"filled_shells": {"Ba 5p": {"electrons_per_atom": 6.0, "centre_eV": -13.29, "lower_mark_eV": -13.7, "upper_mark_eV": -12.4}, "Zn 3d": {"electrons_per_atom": 10.0, "centre_eV": -7.25, "lower_mark_eV": -7.6, "upper_mark_eV": -7.0}, "P 3p": {"electrons_per_atom": 4.9, "centre_eV": -1.76, "lower_mark_eV": -4.2, "upper_mark_eV": -0.8}}, "shares_within_0.3_eV_of_the_valence_band_top_percent": {"P 3p": 81, "Ba 5d": 14, "Zn 3d": 1, "the rest": 4}, "shares_within_0.3_eV_of_the_conduction_band_bottom_percent": {"Ba 5d": 72, "P 3p": 10, "the rest": 18}, "shares_of_the_highest_filled_state_percent": {"P 3p": 87, "Ba 5d": 8, "Zn 3d": 1, "the rest": 4}, "shares_of_the_lowest_empty_state_percent": {"Ba 5d": 74, "P 3p": 7, "the rest": 18}}, "ground_state": {"method": "r²SCAN+rVV10", "program": "our DFT code", "energy_above_hull_meV_per_atom": 31, "magnetic_order": "none"}, "notes_on_the_results": {"notes": ["The highest energy at which Ba 5p holds most of the states is −12.74 eV, and the next band begins 2.25 eV above that.", "The remaining notes are on the crystal's structure and ground state.", "The crystal lies 31 meV per atom above another structure of this formula, one built by analogy with a form of Ba₂ZnAs₂, in space group Ibam.", "In r²SCAN+rVV10, a gap as narrow as this crystal's is often half the real one, or less."]}, "run_times": {"this_property": ["Our DFT code, r²SCAN+rVV10 single point with density of states, 2 runs (10 atoms, 196 k-points, 1,372-point k-mesh for the density of states): 62 to 63 s each on 16 vCPUs (AMD EPYC).", "Of these, the runs added for the analysis of the shells (methods run: r²SCAN+rVV10) used 17 vCPU-minutes.", "Of these, the runs added for the analysis of the band edges (methods run: r²SCAN+rVV10) used 17 vCPU-minutes.", "A calculation may also rest on runs that weren't added for it."]}}